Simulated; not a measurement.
{"formula": "CaLa5Y6", "space_group": "C2/m", "property": "magnetic moments under pressure", "method": {"name": "r²SCAN, from cells of slightly less and more volume with the shape and atoms relaxed, at 0 K", "program": "dft", "known_error": "In our tests of r²SCAN on three strongly magnetic metals, the net moment's fall with pressure was within 12% of the measured one in two of them, but three times too small in YFe₂, and in 29 crystals whose d ln m/d ln V was 1 or more, another meta-GGA found no magnetic order in half, and typically differed by a factor of two in the rest."}, "notes": ["The remaining notes are on the crystal's structure and ground state.", "r²SCAN can give a metal moments that are too large, or that the real one lacks, and can choose the wrong order."], "structure": {"cell": {"a": 12.317, "b": 11.11, "c": 6.407, "beta": 100.04}, "sites": [["Ca", "2a", 0, 0, 0], ["La", "2d", 0, 0.5, 0.5], ["La", "4g", 0, 0.3383, 0], ["La", "4h", 0, 0.1676, 0.5], ["Y", "4i", 0.2484, 0, 0.746], ["Y", "8j", 0.2459, 0.3321, 0.7474]], "relaxed_in": "r²SCAN", "starting_structure": "a calculated one from the Alexandria database"}, "values": {"log_moment_slope_with_log_volume": 1.54, "hydrostatic_bulk_modulus_GPa": 29.9}, "ground_state": {"method": "r²SCAN", "program": "dft", "energy_above_hull_meV_per_atom": 44, "magnetic_order": "antiferromagnetic"}, "notes_on_the_results": {"notes": ["With 2% less and more volume (steps of 0.02 in ln V), and the shape and atoms relaxed, in the same magnetic order, the pressure changes by +0.61 and −0.58 GPa, which is a bulk modulus of 29.9 GPa. Each 1% of volume changes a by 0.35%, b by 0.37% and c by 0.29%, and the angles too.", "The integral of the spin density's size, which is 0.70 μB per atom, changes by −3.26% when squeezed and by +2.91% when stretched, so d ln m/d ln V is 1.54."]}, "run_times": {"this_property": ["r²SCAN relaxation in a fixed cell, 7 runs (12 atoms, 216 k-points, spin-polarised): from 2.4 min (1 step) to 6.8 min (3 steps) on 16 vCPUs, summing to 28 min."]}}